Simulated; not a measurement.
{"material": "amorphous SiO₂/largely crystalline HfO₂ with an oxide layer of 75% Zr and 25% Mg", "family": "dipole layers between amorphous silica and largely crystalline hafnia", "design": {"dopant": "Mg", "codopant": "Zr", "share": 75}, "added_cations_1e14_per_cm2": {"Mg": 1.81, "Zr": 5.44}, "method": "Learned potentials made this structure. NEP89 quenched the two films, and PET-MAD relaxed them, and then, with every mass set to 25 u, melted the middle of the stack at 5000 K, held it at 3200 K for 4.5 ps, cooled it to 1400 K in 9 ps and then to 100 K, and relaxed it. r²SCAN at 500 eV (PAW, Γ point, dipole correction) then relaxed it for up to 12 steps, towards 0.12 eV/Å. Atoms tagged 0 stayed where the potentials put them, and those tagged 2 moved as one body. The undoped stacks' and crystalline oxides' values were calculated beforehand in the DFT code, with the same PAW files. A threshold shift is the vacuum step of a blank, which is the same stack with a layer of HfO₂, less this stack's.", "check_against_measurements": "This method missed its check: for six elements, differences between mean shifts were 0.32 V off, where 0.25 was allowed and predicting no change gives 0.44. That supports a large change's direction, and not its size. The other quantities are unchecked. No measured shift was compared for Zr.", "limits": "There is no silicon channel, gate metal or fixed charge, and the layer was put at the interface by hand. The potentials have no explicit long-range electrostatics. PET-MAD's energies favour large dipoles more than r²SCAN's do, so it probably exaggerates differences between layers. The slab's free faces can set its gap. The melt's height is fixed by an assumed volume for each oxide, which the added thickness mostly repeats.", "note": "This is one small glass. Its step scatters from glass to glass by 0.6 to 1.2 V, depending on the layer, so only the mean of many is a prediction. A state's shares are as the DFT code divides it among the atoms, and another division would give other shares.", "zero_of_the_shifts": "The blank only adds HfO₂ to HfO₂, which should shift nothing, yet its vacuum step lies 0.26 ± 0.05 V from that of the stack with no layer, for an unknown cause. So the zero of these shifts is unsure by about that much, and those from the blank were mostly more negative than the measured ones. This layer's mean shift is negative from the blank and positive from the stack with no layer, so the calculation doesn't show which way it moves a threshold.", "threshold_shift_of_all_cells_V": {"mean": -0.092, "standard_error": 0.061, "cells": 128, "mean_from_the_stack_with_no_layer": 0.173}, "r2SCAN": {"vacuum_step_hafnia_less_silica_eV": -2.347, "slab_gap_eV": 3.168, "highest_filled_state_shares": {"O": 0.94, "Si": 0.06, "Hf": 0.0, "Zr": 0.0, "Mg": 0.0}, "lowest_empty_state_shares": {"O": 0.39, "Si": 0.0, "Hf": 0.61, "Zr": 0.0, "Mg": 0.0}, "threshold_shift_V": 0.442, "largest_force_left_eV_per_angstrom": 0.101, "dopants": {"Mg": {"effective_coordination_number": 3.9, "oxygen_bond_angstrom": 2.012, "share_of_its_oxygens_on_Si": 0.56, "share_of_its_oxygens_on_Hf": 0.44}, "Zr": {"effective_coordination_number": 5.12, "oxygen_bond_angstrom": 2.074, "share_of_its_oxygens_on_Si": 0.46, "share_of_its_oxygens_on_Hf": 0.54}}, "Si_O_Si_bridges": 40, "oxygens_on_one_Si": 15, "O_O_bonds": 0}, "structure_from_the_learned_potentials": {"cell_angstrom": [10.5, 10.5, 29.0], "elements": "O O O O O Si O Si O O O O Si O Si O Si O Si O O O O Si O Si Si Si O Si O O O Si O Si Si O Si Si O O Si O O Si O Si O O O O O O O Si Si O O O O Si O O O O O O Si O O Si O Hf O O O O Hf Hf O O Hf O O Hf O O Hf O Hf O O O O O Hf O Hf O O O O O O O Hf O O O Hf Hf Hf O O Hf O Hf Hf O O O Hf Hf Hf O O O O O O Hf Hf Hf O O Hf O O O O O O Hf Zr O O O O Zr O Zr O O O O Zr O Zr O O Zr O O Mg Mg", "tags": "0001011101010110011000000001011011100000001011011100110001011111101111011222212112112211212122221211222212212112211212122211112221121112111112121111111111111111111111", "positions_angstrom": [[1.98, 3.914, 7.954], [7.871, 2.614, 8.072], [5.545, 5.747, 6.576], [5.43, 8.262, 10.564], [4.013, 0.08, 5.996], [1.707, 1.565, 12.095], [4.101, 4.28, 10.963], [0.741, 4.464, 11.617], [9.98, 6.447, 5.194], [8.344, 2.791, 12.978], [4.756, 4.007, 8.344], [7.04, 0.647, 12.087], [0.583, 4.335, 8.684], [7.227, 9.787, 9.642], [3.902, 8.244, 11.086], [0.914, 9.46, 8.934], [7.845, 2.907, 6.457], [0.931, 2.867, 11.575], [2.218, 10.262, 9.488], [8.814, 4.104, 5.936], [8.344, 1.584, 5.622], [6.611, 7.559, 8.253], [1.002, 4.284, 5.54], [5.262, 9.753, 6.612], [1.362, 9.98, 6.42], [8.335, 0.04, 6.144], [10.143, 5.045, 6.035], [7.975, 10.437, 10.916], [5.351, 8.254, 5.989], [8.964, 5.587, 15.008], [8.687, 9.253, 11.788], [2.798, 0.661, 8.248], [9.756, 4.827, 12.104], [3.133, 8.891, 13.999], [3.064, 1.956, 12.959], [9.176, 7.733, 5.833], [5.084, 4.227, 6.774], [10.095, 8.07, 7.13], [2.203, 3.553, 6.366], [0.196, 9.522, 7.485], [6.27, 3.27, 6.206], [4.989, 9.603, 8.199], [7.606, 1.422, 13.406], [9.394, 0.018, 7.399], [8.898, 1.085, 10.201], [4.729, 3.349, 9.817], [2.123, 1.965, 6.061], [3.547, 5.329, 12.108], [6.51, 8.395, 14.465], [5.194, 1.925, 10.071], [6.756, 10.362, 6.483], [8.835, 9.25, 5.215], [4.384, 5.436, 13.512], [3.652, 9.002, 12.487], [10.26, 2.956, 8.856], [2.582, 0.539, 6.648], [6.294, 7.138, 6.706], [3.085, 8.994, 9.951], [7.734, 7.048, 6.025], [5.366, 0.015, 16.811], [8.191, 3.587, 10.426], [8.276, 4.111, 11.968], [7.047, 5.037, 12.282], [1.993, 5.014, 12.506], [2.005, 0.694, 10.774], [10.331, 5.324, 7.637], [3.775, 7.669, 14.859], [0.902, 5.035, 10.094], [8.794, 2.5, 9.402], [6.378, 1.834, 14.458], [3.7, 4.014, 5.958], [6.054, 8.807, 9.166], [7.4, 0.243, 18.734], [1.816, 7.407, 22.278], [5.314, 0.724, 23.806], [0.066, 1.038, 21.979], [5.313, 3.531, 23.744], [5.42, 6.451, 16.223], [8.817, 2.157, 22.273], [5.248, 1.094, 18.455], [0.329, 2.836, 18.004], [1.814, 0.724, 23.801], [3.439, 3.687, 19.522], [6.4, 2.711, 17.93], [5.318, 8.784, 23.752], [5.317, 7.408, 22.282], [2.017, 1.644, 15.724], [2.14, 10.074, 19.206], [3.567, 10.073, 23.377], [1.847, 7.719, 20.201], [0.068, 10.075, 23.375], [3.428, 1.961, 18.171], [3.566, 1.039, 21.986], [8.817, 5.972, 23.803], [5.312, 5.971, 23.805], [7.07, 8.816, 21.8], [1.505, 0.986, 17.802], [0.066, 6.291, 21.983], [8.852, 1.519, 18.146], [5.351, 7.562, 20.13], [1.815, 5.971, 23.799], [3.566, 6.291, 21.983], [1.812, 3.532, 23.738], [7.066, 6.292, 21.99], [3.887, 4.955, 17.685], [3.56, 3.561, 21.788], [0.064, 4.82, 23.368], [5.089, 10.092, 19.776], [0.066, 8.812, 21.797], [8.448, 2.79, 16.566], [0.303, 3.885, 19.73], [3.562, 4.821, 23.369], [5.315, 2.157, 22.276], [1.397, 9.682, 16.677], [7.099, 5.285, 18.264], [7.067, 10.074, 23.381], [5.356, 2.374, 20.167], [1.815, 2.156, 22.27], [6.896, 9.034, 19.687], [1.819, 8.782, 23.747], [8.815, 3.533, 23.742], [0.061, 3.562, 21.785], [3.732, 5.529, 15.643], [5.293, 6.291, 18.34], [0.315, 8.984, 19.685], [10.256, 0.279, 18.945], [7.064, 3.565, 21.79], [7.066, 1.042, 21.992], [8.818, 8.784, 23.755], [1.811, 2.403, 20.181], [6.957, 7.887, 18.034], [7.064, 4.822, 23.374], [6.858, 3.791, 19.678], [3.538, 8.727, 19.661], [8.782, 8.065, 20.018], [8.821, 0.725, 23.803], [8.705, 6.672, 18.312], [1.922, 4.93, 19.602], [5.151, 4.887, 19.89], [1.899, 6.199, 15.968], [9.359, 5.262, 19.497], [3.575, 8.815, 21.796], [4.111, 8.023, 17.854], [8.817, 7.41, 22.283], [3.756, 1.708, 14.755], [0.768, 0.794, 13.143], [9.744, 8.808, 15.164], [8.629, 6.734, 13.885], [8.618, 0.361, 14.161], [6.666, 3.276, 15.896], [3.488, 6.721, 11.302], [8.327, 8.735, 13.697], [1.553, 8.833, 14.249], [9.341, 6.419, 16.4], [8.688, 2.599, 19.895], [0.01, 7.791, 18.124], [5.199, 8.663, 16.012], [10.164, 1.057, 16.509], [0.74, 7.776, 16.186], [4.507, 3.486, 15.497], [3.917, 10.117, 14.77], [0.321, 0.049, 14.908], [10.092, 4.5, 14.858], [7.417, 4.947, 15.145], [10.364, 3.079, 16.053], [6.406, 6.059, 13.74]]}, "structure_after_r2SCAN": {"cell_angstrom": [10.5, 10.5, 29.0], "elements": "O O O O O Si O Si O O O O Si O Si O Si O Si O O O O Si O Si Si Si O Si O O O Si O Si Si O Si Si O O Si O O Si O Si O O O O O O O Si Si O O O O Si O O O O O O Si O O Si O Hf O O O O Hf Hf O O Hf O O Hf O O Hf O Hf O O O O O Hf O Hf O O O O O O O Hf O O O Hf Hf Hf O O Hf O Hf Hf O O O Hf Hf Hf O O O O O O Hf Hf Hf O O Hf O O O O O O Hf Zr O O O O Zr O Zr O O O O Zr O Zr O O Zr O O Mg Mg", "tags": "0001011101010110011000000001011011100000001011011100110001011111101111011222212112112211212122221211222212212112211212122211112221121112111112121111111111111111111111", "positions_angstrom": [[1.98, 3.914, 7.954], [7.871, 2.614, 8.072], [5.545, 5.747, 6.576], [5.493, 8.326, 10.547], [4.013, 0.08, 5.996], [1.87, 1.552, 12.034], [4.157, 4.085, 10.979], [0.843, 4.446, 11.553], [9.98, 6.447, 5.194], [8.255, 2.864, 12.974], [4.756, 4.007, 8.344], [7.08, 0.625, 11.973], [0.583, 4.335, 8.684], [7.3, 9.802, 9.538], [3.931, 8.128, 10.895], [0.914, 9.46, 8.934], [7.845, 2.907, 6.457], [1.194, 2.877, 11.428], [2.264, 10.194, 9.452], [8.814, 4.104, 5.936], [8.344, 1.584, 5.622], [6.611, 7.559, 8.253], [1.002, 4.284, 5.54], [5.262, 9.753, 6.612], [1.362, 9.98, 6.42], [8.335, 0.04, 6.144], [10.143, 5.045, 6.035], [8.046, 10.439, 10.809], [5.351, 8.254, 5.989], [9.048, 5.702, 14.83], [8.792, 9.274, 11.664], [2.798, 0.661, 8.248], [9.842, 4.706, 12.044], [3.109, 8.834, 13.806], [3.221, 1.884, 12.92], [9.176, 7.733, 5.833], [5.084, 4.227, 6.774], [10.095, 8.07, 7.13], [2.203, 3.553, 6.366], [0.196, 9.522, 7.485], [6.27, 3.27, 6.206], [4.989, 9.603, 8.199], [7.598, 1.424, 13.288], [9.394, 0.018, 7.399], [8.969, 1.105, 10.167], [4.792, 3.249, 9.762], [2.123, 1.965, 6.061], [3.635, 5.271, 11.98], [6.546, 8.402, 14.276], [5.31, 1.836, 9.951], [6.756, 10.362, 6.483], [8.835, 9.25, 5.215], [4.459, 5.477, 13.376], [3.536, 8.82, 12.287], [10.26, 2.956, 8.856], [2.582, 0.539, 6.648], [6.294, 7.138, 6.706], [3.099, 8.851, 9.759], [7.734, 7.048, 6.025], [5.19, 0.317, 16.476], [8.154, 3.577, 10.404], [8.302, 4.156, 11.91], [7.151, 5.18, 12.209], [2.072, 5.063, 12.434], [2.15, 0.558, 10.801], [10.331, 5.324, 7.637], [3.786, 7.67, 14.708], [0.929, 5.077, 10.059], [8.796, 2.513, 9.382], [6.339, 1.797, 14.307], [3.7, 4.014, 5.958], [6.095, 8.833, 9.13], [7.422, 0.421, 18.398], [1.883, 7.66, 22.02], [5.38, 0.977, 23.548], [0.132, 1.29, 21.722], [5.379, 3.784, 23.486], [5.449, 6.574, 16.026], [8.883, 2.41, 22.015], [5.311, 1.338, 18.188], [0.379, 3.023, 17.763], [1.88, 0.977, 23.543], [3.506, 3.924, 19.285], [6.503, 2.924, 17.67], [5.384, 9.037, 23.494], [5.383, 7.661, 22.025], [2.21, 1.626, 15.631], [2.202, 10.298, 19.008], [3.633, 10.325, 23.12], [1.934, 7.937, 19.952], [0.134, 10.327, 23.118], [3.493, 2.196, 18.005], [3.632, 1.291, 21.728], [8.883, 6.224, 23.545], [5.378, 6.223, 23.548], [7.136, 9.069, 21.543], [1.584, 1.178, 17.601], [0.132, 6.543, 21.726], [8.911, 1.688, 17.91], [5.416, 7.794, 19.878], [1.881, 6.223, 23.541], [3.632, 6.544, 21.725], [1.879, 3.784, 23.481], [7.132, 6.545, 21.733], [3.945, 5.105, 17.514], [3.626, 3.813, 21.531], [0.13, 5.073, 23.11], [5.153, 10.319, 19.486], [0.132, 9.064, 21.54], [8.512, 2.868, 16.276], [0.357, 4.098, 19.474], [3.628, 5.074, 23.112], [5.381, 2.409, 22.019], [1.419, 9.746, 16.545], [7.143, 5.497, 18.01], [7.134, 10.327, 23.124], [5.449, 2.597, 19.912], [1.881, 2.409, 22.012], [6.95, 9.245, 19.418], [1.885, 9.035, 23.489], [8.881, 3.785, 23.484], [0.127, 3.815, 21.527], [3.777, 5.588, 15.465], [5.353, 6.475, 18.11], [0.386, 9.168, 19.425], [10.289, 0.448, 18.723], [7.13, 3.818, 21.533], [7.132, 1.294, 21.734], [8.884, 9.036, 23.497], [1.849, 2.633, 19.936], [7.012, 8.089, 17.78], [7.13, 5.074, 23.117], [6.958, 4.015, 19.419], [3.605, 8.959, 19.407], [8.826, 8.264, 19.784], [8.887, 0.978, 23.545], [8.742, 6.849, 18.114], [1.956, 5.152, 19.35], [5.242, 5.104, 19.677], [1.943, 6.228, 15.829], [9.301, 5.404, 19.325], [3.641, 9.067, 21.538], [4.174, 8.228, 17.608], [8.883, 7.663, 22.025], [3.984, 1.658, 14.7], [0.818, 0.912, 13.069], [9.762, 8.903, 15.078], [8.8, 6.848, 13.704], [8.638, 0.415, 14.054], [6.746, 3.391, 15.606], [3.663, 6.56, 11.016], [8.393, 8.806, 13.561], [1.543, 8.832, 14.115], [9.416, 6.515, 16.234], [8.742, 2.756, 19.666], [0.068, 7.877, 17.957], [5.191, 8.801, 15.774], [10.267, 1.212, 16.31], [0.788, 7.821, 16.023], [4.625, 3.557, 15.359], [3.966, 10.051, 14.484], [0.383, 0.096, 14.795], [10.179, 4.628, 14.67], [7.496, 5.113, 14.987], [10.419, 3.186, 15.807], [6.434, 6.24, 13.62]]}, "run_times": ["melt and quench of 2 cells with the learned potential PET-MAD, 64 runs (166 atoms): 2,265 to 5,915 s each on 4 vCPUs (AMD EPYC, Intel Xeon).", "r²SCAN relaxation, 128 runs (166 atoms): 116 to 1,186 s each on 16 vCPUs (AMD EPYC, Intel Xeon).", "HSE06 single point, 4 runs (166 atoms): 663 to 795 s each on 16 vCPUs (AMD EPYC, Intel Xeon)."]}